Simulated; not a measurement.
{"formula": "YRh5Sb2", "space_group": "Immm", "property": "optical response and colour of a metal", "method": {"name": "r²SCAN", "program": "dft", "known_error": "In our tests on 21 metals, its reflectance near 633 nm missed the measured one by 4 percentage points in the median, but by 19 to 28 in copper, TiN and AuAl₂, and in an earlier test by 38 in VN."}, "notes": ["The spectrum is that of independent particles, without local fields or spin–orbit coupling. The free electrons' damping isn't calculated, but taken as 0.1 eV. The transitions between bands are smeared by 0.1 eV, and their lifetimes, which would smooth peaks and dips, are left out.", "A reflectance is a flat surface's at normal incidence, and the colour is that of its mirror reflection in daylight. They and ε are means over polarisations. The film is free-standing and has that mean ε, and the sunlight is AM1.5G. The sphere is far smaller than the wavelength, and a value for a range is a mean over photon energy.", "The lowest plasmon is taken as the first energy at which ε₁ rises through zero with an ε₂ under 2, or under 5 if that zero is sharp. The strongest peak of energy loss can lie far higher. Over 8 eV ε₁ often grazes zero, so the plasmon can be many eV wide, and another zero could have counted. Its energy hasn't been tested against measurement."], "structure": {"cell": {"a": 3.87, "b": 7.16, "c": 10.423}, "sites": [["Y", "2a", 0, 0, 0], ["Rh", "2d", 0.5, 0, 0.5], ["Rh", "8l", 0, 0.1964, 0.3676], ["Sb", "4j", 0.5, 0, 0.2535]], "relaxed_in": "r²SCAN", "starting_structure": "a calculated one from the Alexandria database"}, "values": {"unscreened_plasma_energy_of_free_electrons_eV": 3.46, "least_unscreened_plasma_energy_over_polarisations_eV": 2.84, "polarisation_of_plasmon_and_onset": "along a", "lowest_plasmon_eV": 14.75, "interband_onset_eV": null, "reflectance_percent": {"450 nm": 52, "550 nm": 63, "633 nm": 62, "650 nm": 61}, "permittivity_at_633_nm": {"ε1": -4.4, "ε2": 28}, "interband_ε2": {"0.5 eV": 71, "0.75 eV": 37, "1 eV": 33, "1.25 eV": 35, "1.5 eV": 35, "2 eV": 27, "3 eV": 11, "5 eV": 7.4}, "plasmonic_quality_−ε1/ε2_at_633_nm": 0.16, "colour_CIELAB": {"L*": 83, "a*": -4, "b*": 9, "C*": 9}, "sunlight_absorbed_by_an_opaque_piece_percent": 39, "daylight_through_a_10_nm_film_percent": 20, "width_of_hyperbolic_range_eV": 0.0, "absorption_of_a_small_sphere_in_water_um2_per_um3": {"400 to 700 nm": 17, "700 to 1350 nm": 4.3}, "mean_interband_ε2_from_800_to_2500_nm": 39}, "ground_state": {"method": "r²SCAN", "program": "dft", "energy_above_hull_meV_per_atom": 88, "magnetic_order": "none"}, "notes_on_the_results": {"notes": ["The free electrons' plasma energy is 3.46 eV (3.8 along a, 3.7 along b and 2.8 along c). The plasmon is given for light polarised along a, where the crystal conducts best. That polarisation's ε₁ first rises through zero at 0.94 eV, but with an ε₂ of 21 that is too damped to count as a plasmon. The lowest zero that is sharp, or has little loss, is the plasmon at 14.75 eV.", "For light polarised along a, the ε₂ of the transitions between bands is already over 1 at 0.3 eV, the lowest energy that is looked at, so no onset is given. A clear window, in which it stays under 1 just above the plasmon, is looked for only where the plasmon lies under 5 eV.", "At 633 nm, depending on the polarisation, it reflects 58% along a, 66% along b and 61% along c, a contrast of 8 points.", "The absorption of a small sphere of it in water has no strong, clear peak between 0.5 and 5 eV, but rises to 62 μm² per μm³ by 5 eV. The sphere's plasmon needs ε₁ near −3.5 and a small ε₂.", "From 3.97 eV to 4.88 eV, ε₁ is negative for one polarisation and positive for another, and that is the widest of several such stretches. But to count as hyperbolic it has to be larger in size than ε₂ in both, and no such range is 0.05 eV wide. Within that stretch it comes nearest at 4.44 eV, where ε is 0.71 + 8.9i along a, 0.14 + 7.8i along b and −1.1 + 7.8i along c."]}, "run_times": {"this_property": ["r²SCAN single point with independent-particle optics (8 atoms, 432 k-points, 216-point k-mesh for the optics, 137 bands, k·p interpolation between the k-points): 2.1 min on 4 vCPUs (Intel Xeon)."]}}